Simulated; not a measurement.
{"formula": "Ba2Ag3Ga4Sn", "space_group": "P-4m2", "property": "electric field gradients and quadrupole couplings", "method": {"name": "r²SCAN", "program": "dft", "known_error": "In our tests on 74 crystals, 83 quadrupole couplings of various elements lay typically 10% from the measured ones, and within 25% four times in five, though small ones can be far off."}, "notes": ["The gradients are for atoms at rest. Vzz is the tensor's principal value of largest size. A coupling is the size of eQVzz/h, for the isotope's tabulated quadrupole moment Q (Stone, IAEA, INDC(NDS)-0833, 2021). A site's number counts its element's sites in the structure's order.", "Spin–orbit coupling is left out, which can move the gradients at and beside Sn. In our tests it moved some heavy elements' by next to nothing, and Bi's in Bi₂Se₃ by over half."], "caution": "Some of these results are doubtful; see the notes after them.", "values": {"sites": {"Ba": {"Vzz_1e21_V_per_m2": -3.89, "asymmetry": 0.85, "isotope": "137Ba", "quadrupole_coupling_size_MHz": 22.2, "highest_NQR_line_MHz": 12.4}, "Ag1": {"Vzz_1e21_V_per_m2": -2.81, "asymmetry": 0.0}, "Ag2": {"Vzz_1e21_V_per_m2": -1.86, "asymmetry": 0.35}, "Ga1": {"Vzz_1e21_V_per_m2": -5.1, "asymmetry": 0.0, "Vzz_axis": "along c", "isotope": "69Ga", "quadrupole_coupling_size_MHz": 21.1, "highest_NQR_line_MHz": 10.5}, "Ga2": {"Vzz_1e21_V_per_m2": -3.59, "asymmetry": 0.0, "Vzz_axis": "along c", "isotope": "69Ga", "quadrupole_coupling_size_MHz": 14.8, "highest_NQR_line_MHz": 7.42}, "Ga3": {"Vzz_1e21_V_per_m2": 1.37, "asymmetry": 0.98, "isotope": "69Ga", "quadrupole_coupling_size_MHz": 5.65, "highest_NQR_line_MHz": 3.25}, "Sn": {"Vzz_1e21_V_per_m2": -10.5, "asymmetry": 0.0}}}, "structure": {"cell": {"a": 4.581, "c": 11.429}, "sites": [["Ba", "2g", 0, 0.5, 0.2575], ["Ag", "1a", 0, 0, 0], ["Ag", "2g", 0, 0.5, 0.6235], ["Ga", "1c", 0.5, 0.5, 0.5], ["Ga", "1d", 0, 0, 0.5], ["Ga", "2g", 0, 0.5, 0.8579], ["Sn", "1b", 0.5, 0.5, 0]], "relaxed_in": "r²SCAN", "starting_structure": "a calculated one from the Alexandria database"}, "ground_state": {"method": "r²SCAN", "program": "dft", "energy_above_hull_meV_per_atom": 70, "magnetic_order": "none"}, "notes_on_the_results": {"notes": ["By Löwdin's projections, Ga1's p orbital along the axis of Vzz holds 0.85 electrons, and the two across it 0.69 each on average; Ga2's p orbital along the axis of Vzz holds 0.82 electrons, and the two across it 0.70 each on average; Ga3's p orbital along the axis of Vzz holds 0.69 electrons, and the two across it 0.80 each on average. These counts move charge from anions to cations, so they compare only between sites with like neighbours, and to about 0.03 electron. In our tests an imbalance of under 0.2 electron followed the gradient poorly.", "At Ba, Ag1, Ag2 and Sn, a coarser mesh of k-points may change the gradient by up to a quarter, or by 0.04 × 10²¹ V/m² where it is small.", "Where the asymmetry is near 1, Vzz's sign and axis say little."]}, "run_times": {"this_property": ["r²SCAN single point with electric field gradients (10 atoms, 1,620 k-points): 33 s on 16 vCPUs (AMD EPYC).", "r²SCAN single point with electric field gradients (10 atoms, 768 k-points): 66 s on 4 vCPUs (AMD EPYC).", "r²SCAN single point (10 atoms, 384 k-points): 56 s on 4 vCPUs (AMD EPYC).", "Together these used 17 vCPU-minutes."]}}